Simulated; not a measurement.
{"formula": "TiTa3Fe4", "space_group": "P4/mmm", "property": "Bader charges", "method": {"name": "r²SCAN, with Bader's analysis of the density", "program": "our DFT code", "known_error": "In our tests on over 100 crystals, our DFT code's and VASP's mean charges of an element differed by 0.01 e in the median, and by about 0.3 e at most, in perchlorates, where our DFT code's match a calculation with all the electrons."}, "notes": ["Sites are numbered by element in the order of the structure's list, and are given only where an element's atoms differ by 0.05 e or more.", "A Bader charge is not an oxidation state: in a salt it's usually smaller, and in an alloy it also counts how the atoms share the space.", "Our own script averages the atoms' charges, and gives any maximum of the density on a bond between two like atoms of a non-metal or metalloid to those atoms.", "Electrons between the atoms, as in an electride, count as an atom's unless the density has a maximum there.", "The values leave out spin–orbit coupling.", "The remaining notes are on the crystal's structure and ground state.", "r²SCAN puts the magnetic metals Cr, Fe and Co too low in energy beside many of their compounds, so one that has been made can seem unstable, most of all where that element is among its competing phases.", "r²SCAN can give a metal moments that are too large, or that the real one lacks, and can choose the wrong order."], "values": {"mean_charges_e": {"Ti": 1.27, "Ta": 0.83, "Fe": -0.94}, "charges_of_unlike_sites_e": {"Fe1": -1.05, "Fe2": -0.83}, "mean_basin_volumes_Å3": {"Ti": 10.1, "Ta": 14.6, "Fe": 14.7}}, "structure": {"cell": {"a": 3.042, "c": 12.168}, "sites": [["Ti", "1a", 0, 0, 0], ["Ta", "1b", 0, 0, 0.5], ["Ta", "2g", 0, 0, 0.2464], ["Fe", "2h", 0.5, 0.5, 0.1229], ["Fe", "2h", 0.5, 0.5, 0.3733]], "relaxed_in": "r²SCAN", "starting_structure": "a calculated one from the Alexandria database"}, "ground_state": {"method": "r²SCAN", "program": "our DFT code", "energy_above_hull_meV_per_atom": 42, "magnetic_order": "ferrimagnetic"}, "run_times": {"this_property": ["Our DFT code, r²SCAN single point with Bader charges (8 atoms, 768 k-points, spin-polarised): 70 s on 4 vCPUs (AMD EPYC)."]}}